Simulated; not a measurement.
{"material": "amorphous Ga₀.₆Ta₀.₄O₁.₉ on monolayer MoSe₂", "family": "amorphous insulators on monolayer channels", "design": {"channel": "MoSe2", "host": "Ga", "guest": "Ta", "share": 0.4, "nitrogen": 0}, "what": "band alignment of amorphous Ga₀.₆Ta₀.₄O₁.₉ and monolayer MoSe₂, as the mean of 16 stacks", "method": "A stack is periodic, with one perfect trigonal prismatic sheet of 12 formula units between the two faces of a film of the insulator. The film was melted and quenched alone by the learned potential PET-MAD, with every mass set to 25 u, and four hydrogens on each face, which extra anions balance (two H₂O in an oxide). Restraints kept it within 21 Å, the anions apart, and each hydrogen on an anion near its face. That potential, with D3's dispersion, laid the sheet on the film and set the stack's height. Then r²SCAN+rVV10 relaxed its atoms for up to about eight steps at Γ, and r²SCAN at one other k-point lined up the sheet and the film's middle by the potentials at their atoms. The insulator's edges are medians over 6 cells of the glass alone, which PET-MAD quenched and r²SCAN relaxed. They are from PBE0 with 1/ε∞ of exact exchange, in one snapshot of PET-MAD's zero-point and 300 K vibrations. The sheet is cut from the 2H crystal, as r²SCAN+rVV10 relaxes that. Its edges are the free sheet's in HSE06, each moved as spin–orbit coupling moves r²SCAN's. The code is our DFT code, but for the crystal, the spin–orbit shifts and the glass's ε∞, which are VASP's. The optical permittivity is from r²SCAN in VASP.", "check_against_measurements": {"summary": "This method failed its check, against 20 barriers for holes by photoemission on MoS₂ and WS₂ of one or more layers. A change of insulator was 1.31 eV off (root mean square), where 0.5 was allowed and predicting no change gives 1.28. The values were 1.0 eV off, and the worst, one each of TiO₂ and ZnO, 2.5 eV. Three changes of channel on silica were 0.95 eV off, against 0.57. Six conduction edges by internal photoemission were from 0.4 eV too low to 1.4 eV too high. These figures are from before hydrogen was tethered to the anions in the melt. The channel's gap, which the barrier for electrons subtracts, is unchecked, as are the density, the permittivity and the bonds.", "properties": {}}, "caveats": ["The barriers rest on the dipoles of the film's faces, which the potential and the assumed amount of hydrogen set, and the standard errors leave that out. The potential feels no long-range field, and nothing keeps a film unpolarised. So a stack's barriers are for the film's middle, between faces whose own can differ by 2 eV. An insulator that is grown on a sheet may meet it quite differently, and its screening of the sheet's gap isn't included.", "A stack has a gap if r²SCAN gives it over 0.3 eV at its one k-point. The others are averaged in, and the mean is unsound if they are the majority.", "By our own rule, a cell is partly crystallised if its cations' strongest Bragg peak is over half a perfect crystal's. Glassy ones have 0.15 to 0.4 of it, and some lie between.", "The hybrid's gaps of these glasses can miss those of real films by about 2 eV either way. Silica's is 9.9 eV against a measured 8.9 (Afanas'ev and Stesmans, 2000).", "The quick quench leaves defects in some films, such as molecules of water, or silicon with under four anions."], "percent_of_stacks_with_a_gap": 100.0, "channel_gap_ev": 1.799, "values": {"electron_barrier_ev": 0.911, "hole_barrier_ev": 3.182, "insulator_gap_ev": 5.892, "density_g_cm3": 5.78, "optical_permittivity": 3.45}, "standard_errors_of_sampling": {"electron_barrier_ev": 0.088, "hole_barrier_ev": 0.08, "insulator_gap_ev": 0.076, "density_g_cm3": 0.045, "optical_permittivity": 0.039}, "standard_deviation_between_stacks_ev": 0.286, "with_the_glass_edges_from": {"r2scan": {"electron_barrier_ev": 0.143, "hole_barrier_ev": 1.874}, "hse06": {"electron_barrier_ev": 0.536, "hole_barrier_ev": 2.604}, "dielectric_dependent_pbe0_at_rest": {"electron_barrier_ev": 0.999, "hole_barrier_ev": 3.264}}, "partly_crystallised_but_counted_with_the_rest": {"stacks": "0 of 16", "cells_of_the_glass": "0 of 6"}, "estimate_for_four_sheets": {"how": "No such stack was calculated. Four free sheets' edges are placed by the potentials at their outermost sheet's atoms, in the monolayer's line-up. They are from a 6×6 k-mesh, which can widen the gap by about 0.1 eV.", "electron_barrier_ev": 0.95, "hole_barrier_ev": 3.403, "channel_gap_ev": 1.539}, "definitions": "The barrier for holes is the channel's valence edge less the insulator's, and that for electrons is the insulator's conduction edge less the channel's. By our own rule, the glass's valence edge passes over one filled level for every 20 anions, which in oxides usually puts it 0.2 to 0.7 eV under the highest, and with nitrogen can put it further. Its conduction edge passes over up to as many empty levels that are spread over fewer than ten atoms.", "run_times": ["r²SCAN and HSE06 on the channel in our DFT code, 2 runs (3 to 12 atoms): 10 to 58 s each on 16 vCPUs (AMD EPYC).", "melt, quench and vibrations of the glass with PET-MAD, 6 runs (110 atoms): 1,133 to 1,298 s each on 4 vCPUs (Intel Xeon).", "r²SCAN relaxation of the glass in our DFT code, 6 runs (110 atoms): 248 to 396 s each on 16 vCPUs (AMD EPYC, Intel Xeon).", "levels of the glass in our DFT code, once with HSE06 and twice with dielectric-dependent PBE0, 6 runs (110 atoms): 344 to 570 s each on 16 vCPUs (AMD EPYC).", "melt and quench of the film with PET-MAD, 16 runs (140 atoms): 1,173 to 3,253 s each on 4 vCPUs (AMD EPYC, Intel Xeon).", "relaxation of the sheet on the film with PET-MAD and D3, 16 runs (176 atoms): 311 to 1,115 s each on 4 vCPUs (AMD EPYC, Intel Xeon).", "r²SCAN+rVV10 relaxation of the stack in our DFT code, 16 runs (176 atoms): 82 to 268 s each on 16 vCPUs (AMD EPYC, Intel Xeon)."]}